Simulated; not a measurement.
{"formula": "BaSb2S4", "space_group": "P2_1/c", "property": "phonon spectrum", "method": {"name": "harmonic phonons by finite displacements in r²SCAN+rVV10", "program": "The DFT code for the forces and phonopy 4.13 for the interpolation, with our own scripts for the force constants and sums", "known_error": "In our tests of r²SCAN on insulators without moments, the highest optical frequency at Γ, without any longitudinal shift, was typically 1.3% from the measured one (91 crystals) and the entropy at 298 K 1.2% (62), with nine in ten within about 6 and 4%, but one soft polar mode was 30% too low."}, "notes": ["The force constants are from frozen waves at 8 distinct wavevectors, on a superlattice that is at least 16 Å across.", "The LO–TO splitting is from Born charges and ε∞ found by perturbation theory with r²SCAN.", "The optical frequencies at Γ are without the shift of the longitudinal modes.", "The sums over the modes are given whether or not the crystal survives to each temperature, and leave out anharmonicity and thermal expansion.", "An instability between the calculated wavevectors could be missed, as could a weak one to a uniform strain.", "The Debye temperature is that of a Debye spectrum with the same mean frequency, and can lie far from the usual one, which rests on the sound waves.", "The dispersion's lines are in the reciprocal axes of the conventional cell, and run from Γ up to the wave that doubles the primitive cell. A point with * is interpolated, which is least sure for the lowest branches, and can make a real mode imaginary. At ζ = 0 the longitudinal modes have their shift for that direction. Only the lowest and the highest modes are listed, and … stands for the rest.", "Wavevectors q are in the reciprocal axes of the conventional cell.", "The values leave out spin–orbit coupling.", "The remaining notes are on the crystal's structure and ground state.", "The gap in r²SCAN+rVV10 is typically 20 to 30% too narrow, by our tests."], "values": {"has_imaginary_modes": false, "highest_frequency_cm-1": 356, "optical_frequencies_at_gamma_cm-1": [26, 28, 29, 34, 37, 38, 46, 48, 50, 50, 50, 52, 52, 54, 54, 56, 57, 57, 59, 60, 62, 62, 63, 65, 66, 67, 67, 69, 69, 69, 70, 70, 70, 72, 73, 73, 73, 75, 76, 76, 78, 79, 81, 81, 82, 84, 85, 85, 89, 90, 92, 92, 96, 99, 99, 102, 103, 105, 106, 108, 109, 110, 111, 111, 114, 115, 115, 116, 117, 124, 124, 125, 126, 127, 129, 132, 134, 135, 137, 138, 139, 139, 140, 140, 143, 143, 146, 160, 161, 161, 163, 164, 164, 166, 168, 169, 170, 171, 172, 178, 178, 187, 190, 193, 193, 197, 198, 201, 204, 205, 206, 208, 210, 215, 219, 221, 225, 231, 232, 233, 234, 236, 237, 244, 246, 251, 254, 255, 256, 260, 260, 266, 272, 277, 278, 278, 279, 281, 286, 287, 287, 291, 292, 293, 296, 296, 300, 302, 303, 304, 305, 308, 308, 326, 330, 334, 335, 335, 336, 336, 341, 343, 345, 348, 348], "highest_longitudinal_frequency_at_gamma_cm-1": 350, "frequencies_at_zone_boundary_cm-1": {"q = (0, 0, 1/2)": [16, 16, 16, 16, 26, 26, 35, 35, 43, 43, 47, 47, 51, 51, 52, 52, 55, 55, 56, 56, 59, 59, 61, 61, 63, 63, 66, 66, 67, 67, 69, 69, 70, 70, 70, 70, 73, 73, 74, 74, 75, 75, 77, 77, 80, 80, 82, 82, 84, 84, 88, 88, 93, 93, 96, 96, 99, 99, 102, 102, 105, 105, 109, 109, 109, 109, 114, 114, 115, 115, 117, 117, 125, 125, 126, 126, 129, 129, 133, 133, 137, 137, 138, 138, 140, 140, 141, 141, 146, 146, 160, 160, 163, 163, 164, 164, 168, 168, 169, 169, 172, 172, 178, 178, 188, 188, 193, 193, 198, 198, 204, 204, 208, 208, 210, 210, 219, 219, 227, 227, 233, 233, 234, 234, 238, 238, 245, 245, 253, 253, 256, 256, 260, 260, 270, 270, 278, 278, 279, 279, 284, 284, 287, 287, 292, 292, 296, 296, 300, 300, 302, 302, 306, 306, 309, 309, 331, 331, 335, 335, 336, 336, 341, 341, 345, 345, 348, 348], "q = (1/2, 0, 0)": [30, 32, 33, 38, 39, 39, 40, 43, 43, 44, 44, 48, 50, 51, 51, 52, 53, 55, 56, 56, 57, 62, 62, 62, 63, 64, 64, 66, 66, 67, 70, 70, 70, 72, 73, 74, 75, 75, 76, 77, 78, 80, 80, 80, 81, 82, 84, 84, 86, 86, 87, 90, 92, 92, 94, 94, 95, 95, 96, 97, 97, 98, 100, 102, 106, 108, 111, 111, 114, 118, 122, 122, 123, 124, 125, 126, 130, 131, 132, 133, 135, 138, 138, 139, 140, 140, 140, 141, 153, 158, 162, 162, 162, 166, 168, 168, 171, 172, 173, 174, 175, 178, 178, 180, 189, 190, 190, 192, 192, 194, 198, 201, 203, 205, 208, 210, 213, 217, 223, 226, 227, 234, 237, 237, 242, 245, 246, 248, 251, 256, 258, 259, 262, 262, 269, 272, 273, 273, 276, 276, 285, 287, 288, 290, 292, 292, 292, 297, 298, 298, 303, 307, 308, 310, 315, 317, 329, 329, 330, 331, 332, 334, 336, 336, 348, 348, 350, 351], "q = (0, 1/2, 1/2)": [31, 31, 36, 36, 36, 36, 43, 43, 45, 45, 50, 50, 51, 51, 54, 54, 54, 54, 56, 56, 58, 58, 61, 61, 63, 63, 64, 64, 65, 65, 67, 67, 67, 67, 70, 70, 70, 70, 73, 73, 74, 74, 79, 79, 80, 80, 82, 82, 82, 82, 88, 88, 93, 93, 94, 94, 98, 98, 101, 101, 102, 102, 103, 103, 106, 106, 113, 113, 118, 118, 120, 120, 123, 123, 125, 125, 128, 128, 131, 131, 138, 138, 140, 140, 141, 141, 142, 142, 157, 157, 161, 161, 163, 163, 165, 165, 168, 168, 169, 169, 174, 174, 174, 174, 190, 190, 194, 194, 198, 198, 202, 202, 206, 206, 206, 206, 216, 216, 221, 221, 232, 232, 236, 236, 238, 238, 243, 243, 255, 255, 258, 258, 264, 264, 270, 270, 271, 271, 276, 276, 284, 284, 289, 289, 294, 294, 295, 295, 298, 298, 304, 304, 304, 304, 310, 310, 327, 327, 328, 328, 338, 338, 339, 339, 348, 348, 349, 349], "q = (1/2, 1/2, 0)": [31, 31, 40, 40, 41, 41, 42, 42, 43, 43, 48, 48, 50, 50, 51, 51, 55, 55, 56, 56, 58, 58, 61, 61, 62, 62, 64, 64, 65, 65, 68, 68, 69, 69, 72, 72, 73, 73, 75, 75, 77, 77, 79, 79, 83, 83, 85, 85, 88, 88, 90, 90, 91, 91, 93, 93, 97, 97, 102, 102, 103, 103, 104, 104, 108, 108, 111, 111, 112, 112, 120, 120, 123, 123, 124, 124, 127, 127, 133, 133, 135, 135, 138, 138, 139, 139, 141, 141, 144, 144, 163, 163, 166, 166, 168, 168, 170, 170, 173, 173, 174, 174, 178, 178, 188, 188, 192, 192, 198, 198, 202, 202, 205, 205, 206, 206, 217, 217, 223, 223, 229, 229, 236, 236, 240, 240, 248, 248, 253, 253, 255, 255, 259, 259, 269, 269, 276, 276, 280, 280, 285, 285, 288, 288, 290, 290, 294, 294, 298, 298, 306, 306, 309, 309, 312, 312, 328, 328, 329, 329, 334, 334, 338, 338, 341, 341, 356, 356], "q = (1/2, 1/2, 1/2)": [32, 32, 40, 40, 40, 40, 43, 43, 44, 44, 46, 46, 49, 49, 53, 53, 53, 53, 58, 58, 58, 58, 61, 61, 62, 62, 65, 65, 67, 67, 68, 68, 68, 68, 70, 70, 72, 72, 75, 75, 77, 77, 80, 80, 82, 82, 86, 86, 87, 87, 90, 90, 90, 90, 93, 93, 97, 97, 102, 102, 104, 104, 105, 105, 107, 107, 111, 111, 112, 112, 119, 119, 123, 123, 123, 123, 128, 128, 132, 132, 136, 136, 137, 137, 139, 139, 141, 141, 144, 144, 164, 164, 166, 166, 167, 167, 171, 171, 173, 173, 176, 176, 177, 177, 188, 188, 192, 192, 200, 200, 200, 200, 205, 205, 206, 206, 218, 218, 222, 222, 230, 230, 235, 235, 241, 241, 248, 248, 253, 253, 255, 255, 259, 259, 269, 269, 276, 276, 279, 279, 286, 286, 287, 287, 291, 291, 292, 292, 298, 298, 306, 306, 310, 310, 311, 311, 329, 329, 329, 329, 334, 334, 338, 338, 341, 341, 356, 356], "q = (0, 1/2, 0)": [32, 32, 35, 35, 37, 37, 41, 41, 46, 46, 49, 49, 51, 51, 52, 52, 55, 55, 57, 57, 58, 58, 60, 60, 62, 62, 64, 64, 66, 66, 67, 67, 68, 68, 69, 69, 70, 70, 73, 73, 75, 75, 80, 80, 81, 81, 82, 82, 83, 83, 87, 87, 93, 93, 95, 95, 97, 97, 100, 100, 100, 100, 103, 103, 108, 108, 112, 112, 116, 116, 121, 121, 123, 123, 125, 125, 129, 129, 131, 131, 137, 137, 140, 140, 142, 142, 143, 143, 157, 157, 162, 162, 163, 163, 165, 165, 168, 168, 169, 169, 174, 174, 174, 174, 191, 191, 194, 194, 196, 196, 204, 204, 205, 205, 207, 207, 216, 216, 221, 221, 232, 232, 234, 234, 240, 240, 243, 243, 254, 254, 259, 259, 264, 264, 270, 270, 271, 271, 276, 276, 284, 284, 289, 289, 294, 294, 295, 295, 298, 298, 302, 302, 305, 305, 309, 309, 327, 327, 328, 328, 338, 338, 339, 339, 348, 348, 349, 349], "q = (1/2, 0, 1/2)": [33, 33, 35, 35, 39, 39, 40, 40, 43, 43, 47, 47, 50, 50, 52, 52, 54, 54, 56, 56, 59, 59, 61, 61, 64, 64, 65, 65, 67, 67, 69, 69, 72, 72, 74, 74, 75, 75, 77, 77, 78, 78, 80, 80, 83, 83, 85, 85, 86, 86, 87, 87, 92, 92, 94, 94, 95, 95, 96, 96, 97, 97, 100, 100, 107, 107, 111, 111, 116, 116, 122, 122, 124, 124, 125, 125, 130, 130, 133, 133, 137, 137, 138, 138, 140, 140, 140, 140, 156, 156, 162, 162, 163, 163, 168, 168, 171, 171, 174, 174, 176, 176, 180, 180, 190, 190, 191, 191, 192, 192, 200, 200, 204, 204, 209, 209, 215, 215, 223, 223, 233, 233, 236, 236, 243, 243, 247, 247, 253, 253, 259, 259, 262, 262, 271, 271, 272, 272, 276, 276, 285, 285, 289, 289, 291, 291, 295, 295, 298, 298, 304, 304, 309, 309, 316, 316, 330, 330, 330, 330, 333, 333, 336, 336, 348, 348, 351, 351]}, "dispersion_cm-1": {"(ζ, 0, 0)": {"ζ = 0": [0, 0, 0, 26, 28, 30, 34, 37, 38, 46, 50, 50, 50, 51, 52, 52, 54, 56, "…", 341, 345, 348, 348, 349], "ζ = 1/4*": [18, 20, 29, 30, 32, 35, 36, 40, 44, 44, 46, 48, 50, 52, 53, "…", 337, 347, 348, 350, 350], "ζ = 1/2": [30, 32, 33, 38, 39, 39, 40, 43, 43, 44, 44, 48, 50, 51, 51, "…", 336, 348, 348, 350, 351]}, "(0, ζ, 0)": {"ζ = 0": [0, 0, 0, 26, 28, 29, 34, 38, 38, 46, 47, 50, 50, 51, 52, 52, 54, 54, 56, "…", 341, 343, 348, 348, 349], "ζ = 1/4*": [21, 22, 27, 30, 33, 34, 37, 40, 43, 45, 47, 47, 50, 51, 52, "…", 340, 347, 348, 349, 350], "ζ = 1/2": [32, 32, 35, 35, 37, 37, 41, 41, 46, 46, 49, 49, 51, 51, 52, 52, 55, 55, 57, 57, 58, 58, 60, 60, 62, 62, 64, 64, 66, 66, "…", 328, 328, 338, 338, 339, 339, 348, 348, 349, 349]}, "(0, 0, ζ)": {"ζ = 0": [0, 0, 0, 26, 28, 29, 34, 37, 38, 46, 50, 50, 50, 50, 52, 53, 54, 56, "…", 341, 341, 345, 345, 348, 348], "ζ = 1/4*": [8, 9, 14, 23, 23, 32, 34, 37, 38, 46, 48, 49, 51, 51, 51, "…", 341, 341, 345, 345, 348, 348], "ζ = 1/2": [16, 16, 16, 16, 26, 26, 35, 35, 43, 43, 47, 47, 51, 51, 52, 52, 55, 55, 56, 56, 59, 59, 61, 61, 63, 63, 66, 66, 67, 67, "…", 335, 335, 336, 336, 341, 341, 345, 345, 348, 348]}}, "density_of_states": {"bin_width_cm-1": 20, "percent_of_modes": [0, 4, 10, 13, 9, 7, 8, 3, 8, 4, 4, 4, 4, 4, 6, 4, 5, 2]}, "mean_frequency_cm-1": 162, "mean_frequency_by_element_cm-1": {"Ba": 80, "Sb": 113, "S": 208}, "debye_temperature_of_the_mean_frequency_K": 312, "widest_gap_cm-1": 8, "branch_groups": [{"branches": 156, "range_cm-1": [0, 318], "kinetic_energy_percent": {"S": 55, "Sb": 30, "Ba": 15}}, {"branches": 12, "range_cm-1": [326, 356], "kinetic_energy_percent": {"S": 84, "Sb": 16}}], "zero_point_energy_meV_per_atom": 30.2, "vibrational_free_energy_meV_per_atom": {"50 K": 29, "100 K": 24, "200 K": 2, "298 K": -31, "600 K": -176, "1000 K": -426}, "vibrational_entropy_J_per_K_mol_atoms": {"50 K": 5.7, "100 K": 14.4, "200 K": 27.8, "298 K": 36.8, "600 K": 53.6, "1000 K": 66.2}, "isochoric_heat_capacity_J_per_K_mol_atoms": {"50 K": 9.0, "100 K": 16.2, "200 K": 21.7, "298 K": 23.4, "600 K": 24.5, "1000 K": 24.8}, "isochoric_specific_heat_at_298_K_J_per_g_K": 0.321, "mean_on_site_force_constant_N_per_m": {"Ba": 61, "Sb": 139, "S": 95}, "rms_displacement_along_one_axis_at_298_K_Å": {"Ba": 0.12, "Sb": 0.118, "S": 0.125}, "rms_displacement_along_one_axis_at_0_K_Å": {"Ba": 0.043, "Sb": 0.042, "S": 0.058}, "rms_displacement_by_axis_at_298_K_Å": {"Ba": {"a": 0.114, "b": 0.122, "c": 0.123}, "Sb": {"a": 0.119, "b": 0.116, "c": 0.122}, "S": {"a": 0.115, "b": 0.123, "c": 0.136}}}, "structure": {"cell": {"a": 8.977, "b": 8.211, "c": 20.525, "beta": 100.95}, "sites": [["Ba", "4e", 0.0183, 0.0529, 0.2981], ["Ba", "4e", 0.4778, 0.5428, 0.1912], ["Sb", "4e", 0.0757, 0.7031, 0.9693], ["Sb", "4e", 0.1991, 0.5237, 0.6241], ["Sb", "4e", 0.3464, 0.0023, 0.886], ["Sb", "4e", 0.3546, 0.1553, 0.504], ["S", "4e", 0.0037, 0.1633, 0.1517], ["S", "4e", 0.1302, 0.0052, 0.5739], ["S", "4e", 0.156, 0.1525, 0.9634], ["S", "4e", 0.2438, 0.6756, 0.7291], ["S", "4e", 0.2686, 0.1548, 0.7839], ["S", "4e", 0.278, 0.5559, 0.9152], ["S", "4e", 0.4227, 0.1543, 0.1536], ["S", "4e", 0.4626, 0.7066, 0.5604]], "relaxed_in": "r²SCAN+rVV10", "starting_structure": "a measured one from the Crystallography Open Database"}, "ground_state": {"method": "r²SCAN+rVV10", "program": "dft", "energy_above_hull_meV_per_atom": 0, "magnetic_order": "none"}, "notes_on_the_results": {"notes": ["The zone's boundary is listed only where a wave doubles the cell. The softest mode there has 45% of its kinetic energy on Sb, 30% on Ba and 25% on S, and moves the atoms mostly along a."]}, "run_times": {"this_property": ["r²SCAN+rVV10 single point, 382 runs: from 31 s (56 atoms, 32 k-points) to 8.7 min (112 atoms, 16 k-points) on 16 vCPUs, summing to 14 h.", "r²SCAN DFPT permittivity and Born charges with their ground state (56 atoms, 12 k-points, further k-points of its own for the field's response): 4.1 min on 16 vCPUs (Intel Xeon).", "phonopy, phonon spectrum and thermal properties from given force constants (56 atoms): 21 s on 4 vCPUs (AMD EPYC).", "phonopy, phonon density of states from given force constants (56 atoms): 6 s on 4 vCPUs (AMD EPYC).", "phonopy, phonon dispersion from given force constants (56 atoms): 4 s on 4 vCPUs (AMD EPYC).", "Together these used 224 vCPU-hours."]}}